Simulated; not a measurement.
{"formula": "TiIr2Ga2", "space_group": "Pmmn", "property": "Bader charges", "method": {"name": "r²SCAN, with Bader's analysis of the density", "program": "our DFT code", "known_error": "In our tests on over 100 crystals, our DFT code's and VASP's mean charges of an element differed by 0.01 e in the median, and by about 0.3 e at most, in perchlorates, where our DFT code's match a calculation with all the electrons."}, "notes": ["Sites are numbered by element in the order of the structure's list, and are given only where an element's atoms differ by 0.05 e or more.", "A Bader charge is not an oxidation state: in a salt it's usually smaller, and in an alloy it also counts how the atoms share the space.", "Our own script averages the atoms' charges, and gives any maximum of the density on a bond between two like atoms of a non-metal or metalloid to those atoms.", "Electrons between the atoms, as in an electride, count as an atom's unless the density has a maximum there.", "The values leave out spin–orbit coupling."], "values": {"mean_charges_e": {"Ti": 1.57, "Ir": -1.34, "Ga": 0.56}, "charges_of_unlike_sites_e": {"Ir1": -1.51, "Ir2": -1.18}, "mean_basin_volumes_Å3": {"Ti": 9.5, "Ir": 21.8, "Ga": 13.5}}, "structure": {"origin_choice": 2, "cell": {"a": 4.083, "b": 4.204, "c": 9.335}, "sites": [["Ti", "2a", 0.25, 0.25, 0.1792], ["Ir", "2b", 0.25, 0.75, 0.3356], ["Ir", "2b", 0.25, 0.75, 0.9957], ["Ga", "2a", 0.25, 0.25, 0.4958], ["Ga", "2a", 0.25, 0.25, 0.8242]], "relaxed_in": "r²SCAN", "starting_structure": "a calculated one from the Alexandria database"}, "ground_state": {"method": "r²SCAN", "program": "our DFT code", "energy_above_hull_meV_per_atom": 72, "magnetic_order": "none"}, "run_times": {"this_property": ["Our DFT code, r²SCAN single point with Bader charges (10 atoms, 576 k-points): 32 s on 4 vCPUs (AMD EPYC)."]}}